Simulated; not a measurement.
{"formula": "Ca2RhPt3Ga4", "space_group": "P-4m2", "property": "optical response and colour of a metal", "method": {"name": "r²SCAN", "program": "dft", "known_error": "In our tests on 21 metals, its reflectance near 633 nm missed the measured one by 4 percentage points in the median, but by 19 to 28 in copper, TiN and AuAl₂, and in an earlier test by 38 in VN."}, "notes": ["The spectrum is that of independent particles, without local fields or spin–orbit coupling. The free electrons' damping isn't calculated, but taken as 0.1 eV. The transitions between bands are smeared by 0.1 eV, and their lifetimes, which would smooth peaks and dips, are left out.", "A reflectance is a flat surface's at normal incidence, and the colour is that of its mirror reflection in daylight. They and ε are means over polarisations. The film is free-standing and has that mean ε, and the sunlight is AM1.5G. The sphere is far smaller than the wavelength, and a value for a range is a mean over photon energy.", "The lowest plasmon is taken as the first energy at which ε₁ rises through zero with an ε₂ under 2, or under 5 if that zero is sharp. The strongest peak of energy loss can lie far higher. Over 8 eV ε₁ often grazes zero, so the plasmon can be many eV wide, and another zero could have counted. Its energy hasn't been tested against measurement."], "structure": {"cell": {"a": 4.227, "c": 10.364}, "sites": [["Ca", "2g", 0, 0.5, 0.2431], ["Rh", "1a", 0, 0, 0], ["Pt", "1b", 0.5, 0.5, 0], ["Pt", "2g", 0, 0.5, 0.6347], ["Ga", "1c", 0.5, 0.5, 0.5], ["Ga", "1d", 0, 0, 0.5], ["Ga", "2g", 0, 0.5, 0.8739]], "relaxed_in": "r²SCAN", "starting_structure": "a calculated one from the Alexandria database"}, "values": {"unscreened_plasma_energy_of_free_electrons_eV": 4.37, "least_unscreened_plasma_energy_over_polarisations_eV": 3.8, "polarisation_of_plasmon_and_onset": "across c", "lowest_plasmon_eV": 13.5, "interband_onset_eV": null, "reflectance_percent": {"450 nm": 56, "550 nm": 63, "633 nm": 65, "650 nm": 65}, "permittivity_at_633_nm": {"ε1": -8.9, "ε2": 19}, "interband_ε2": {"0.5 eV": 71, "0.75 eV": 68, "1 eV": 40, "1.25 eV": 26, "1.5 eV": 27, "2 eV": 18, "3 eV": 7.6, "5 eV": 5.6}, "plasmonic_quality_−ε1/ε2_at_633_nm": 0.48, "colour_CIELAB": {"L*": 83, "a*": -2, "b*": 6, "C*": 6}, "sunlight_absorbed_by_an_opaque_piece_percent": 35, "daylight_through_a_10_nm_film_percent": 27, "width_of_hyperbolic_range_eV": 0.0, "absorption_of_a_small_sphere_in_water_um2_per_um3": {"400 to 700 nm": 23, "700 to 1350 nm": 4.9}, "mean_interband_ε2_from_800_to_2500_nm": 46}, "ground_state": {"method": "r²SCAN", "program": "dft", "energy_above_hull_meV_per_atom": 0, "magnetic_order": "none"}, "notes_on_the_results": {"notes": ["The free electrons' plasma energy is 4.37 eV (4.6 across c and 3.8 along c). The plasmon is given for light polarised across c, where the crystal conducts best. That polarisation's ε₁ first rises through zero at 4.81 eV, but with an ε₂ of 4.4 that is too damped to count as a plasmon. With such a loss a zero counts only if its width is under a fifth of its energy, and this one's width is more than that energy. The lowest zero that is sharp, or has little loss, is the plasmon at 13.50 eV.", "Up to 8 eV, the mean ε₂ of the transitions between bands has a local peak of 77 at 0.6 eV. For light polarised across c, the ε₂ of the transitions between bands is already over 1 at 0.3 eV, the lowest energy that is looked at, so no onset is given. A clear window, in which it stays under 1 just above the plasmon, is looked for only where the plasmon lies under 5 eV.", "At 633 nm, depending on the polarisation, it reflects 61% across c and 71% along c, a contrast of 10 points.", "The absorption of a small sphere of it in water has no strong, clear peak between 0.5 and 5 eV, but rises to 65 μm² per μm³ by 5 eV. The sphere's plasmon needs ε₁ near −3.5 and a small ε₂.", "From 5.03 eV to 6.91 eV, ε₁ is negative for one polarisation and positive for another, and that is the widest of several such stretches. But to count as hyperbolic it has to be larger in size than ε₂ in both, and no such range is 0.05 eV wide. Within that stretch it comes nearest at 5.72 eV, where ε is 0.80 + 4.6i across c and −1.2 + 5.7i along c."]}, "run_times": {"this_property": ["r²SCAN single point with independent-particle optics (10 atoms, 300 k-points, 75-point k-mesh for the optics, 160 bands, k·p interpolation between the k-points): 84 s on 4 vCPUs (AMD EPYC)."]}}